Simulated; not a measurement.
{"formula": "Ca2LaAu3", "space_group": "P4/mmm", "property": "relaxed structure and formation energy", "method": {"name": "r²SCAN", "program": "dft", "known_error": "On alloys and other crystals with few anions or none in our tests, it missed measured formation enthalpies by 0.05 eV per atom and volumes by 1.5% on average. Its competing phases and elements may have used any of our builds. Put on one zero, their energies agreed within 0.13 meV per atom in nine of ten, but about one magnetic run in fifty ended in another state."}, "notes": ["A learned potential took the relaxation's first steps, and DFT finished it. No distortion of lower symmetry was looked for, except any that an order of spins or orbitals brings, so the crystal may be unstable against one.", "The values with spin–orbit coupling rest on a further run, with no atom moved. All the others leave it out.", "The hull is built from a list of measured and predicted phases of these elements, in the same method. Most of those were relaxed by a learned potential and then loosely by DFT, which in a few left the potential's cell as it was.", "In our tests the cohesive energies of 22 transition metals missed by 0.4 eV per atom on average, and a compound carries its elements' errors in proportion.", "The states at the Fermi level are averaged over about 0.1 eV.", "A label such as Au1 counts that element's sites, in the structure's order.", "The formation energy is relative to fcc Ca, double hcp La and fcc Au."], "structure": {"cell": {"a": 3.667, "c": 11.009}, "sites": [["Ca", "2g", 0, 0, 0.3391], ["La", "1a", 0, 0, 0], ["Au", "1d", 0.5, 0.5, 0.5], ["Au", "2h", 0.5, 0.5, 0.1711]], "relaxed_in": "r²SCAN", "before_relaxation": {"source": "a calculated one from the Alexandria database", "space_group": "P4/mmm", "cell": {"a": 3.684, "c": 11.146}, "sites": [["Ca", "2g", 0, 0, 0.3382], ["La", "1a", 0, 0, 0], ["Au", "1d", 0.5, 0.5, 0.5], ["Au", "2h", 0.5, 0.5, 0.1699]]}}, "values": {"formation_energy_eV_per_atom": -0.827, "energy_above_hull_meV_per_atom": 45, "cohesive_energy_eV_per_atom": 3.89, "band_gap_eV": 0.0, "states_at_fermi_level_per_eV_per_atom": 0.64, "unenhanced_sommerfeld_coefficient_mJ_per_K2_per_mol_of_atoms": 1.52, "density_g_per_cm3": 9.09, "volume_Å3_per_atom": 24.67, "magnetic_order": "none", "formation_energy_with_spin_orbit_eV_per_atom": -0.837, "band_gap_with_spin_orbit_eV": 0.0, "states_at_fermi_level_with_spin_orbit_per_eV_per_atom": 0.62, "dimensions_of_bonding": 3, "is_polar": false, "nearest_neighbours_Å": {"Ca–Au": 3.14, "La–Au": 3.21}, "neighbours": {"Ca": "8 Au (4 at 3.14 and 4 at 3.18 Å), 5 Ca (1 at 3.54 and 4 at 3.67 Å) and 1 La at 3.73 Å", "La": "8 Au at 3.21 Å, 4 La at 3.67 Å and 2 Ca at 3.73 Å", "Au1": "8 Ca at 3.14 Å [cube]", "Au2": "4 Ca at 3.18 Å and 4 La at 3.21 Å"}, "shortest_distances_of_other_pairs_Å": {"Au–Au": 3.62}, "lowest_mixture_of_other_formulas": [{"formula": "CaLaAu2", "space_group": "P2_1/m", "share_of_atoms": 0.667, "formation_energy_eV_per_atom": -0.883, "structure_is_by_analogy": true}, {"formula": "CaAu", "space_group": "P2_1/m", "share_of_atoms": 0.333, "formation_energy_eV_per_atom": -0.853, "structure_is_by_analogy": true}], "energy_above_that_mixture_meV_per_atom": 45}, "notes_on_the_results": {"notes": ["Another structure of this formula, one from Alexandria in space group Cmmm, lies 7 meV per atom below the crystal. That structure has a formation energy of −0.835 eV per atom and 24.7 Å³ per atom, and is listed with 6 atoms in its primitive cell. On its own mesh of k-points, that structure's gap is zero in r²SCAN.", "No lower state came from starting with parallel spins."]}, "run_times": {"relaxation_and_ground_state": ["The learned potential PET-MAD, first guess at the structure, which DFT may not use (6 atoms): 10 s on 4 vCPUs (Intel Xeon).", "r²SCAN single point, 5 runs (6 atoms): from 12 s (200 k-points, light settings) to 22 s (588 k-points) on 4 vCPUs (Intel Xeon), summing to 89 s.", "r²SCAN relaxation (6 atoms, 256 k-points, 5 steps): 26 s on 4 vCPUs (Intel Xeon).", "r²SCAN relaxation (6 atoms, 588 k-points, 4 steps): 8 s on 16 vCPUs (AMD EPYC).", "r²SCAN single point with band energies (6 atoms, 288 k-points, bands at 149 k-points): 37 s on 4 vCPUs (Intel Xeon).", "r²SCAN single point with density of states (6 atoms, 128 k-points, 1,024-point k-mesh for the density of states): 23 s on 4 vCPUs (Intel Xeon).", "r²SCAN+SOC single point with density of states (6 atoms, 128 k-points, 1,024-point k-mesh for the density of states): 11 s on 16 vCPUs (AMD EPYC).", "Together these used 17 vCPU-minutes."]}}